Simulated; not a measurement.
{"material": "amorphous B₂Hf₂O₇ on GaP", "family": "amorphous insulators on silicon, germanium and other cubic channels", "design": {"channel": "GaP", "host": "Hf", "guest": "B", "share": 0.5, "nitrogen": 0}, "what": "one periodic stack of amorphous B₂Hf₂O₇ and GaP(001), with two interfaces", "formula": "Ga48Hf24B24O96P40", "method": "A stack is periodic, with two abrupt interfaces on GaP(001), and has no native oxide, interlayer, hydrogen or fixed charge. Both of the channel's faces end in Ga. The insulator has just enough extra anions to take the electrons of the faces' cut bonds. The insulator was melted and quenched between the faces by the learned potential PET-MAD, with every mass set to 25 u, under restraints that keep the channel whole, its back bonds free of anions, the anions apart and the film unpolarised. Then r²SCAN relaxed it for up to about eight steps at one k-point, with the channel's inner planes held, and lined up the two sides by the potentials at their atoms. The insulator's edges are medians over 6 cells of the glass alone, which PET-MAD quenched and r²SCAN relaxed. They are from PBE0 with 1/ε∞ of exact exchange, in one snapshot of PET-MAD's zero-point and 300 K vibrations. The channel's edges are HSE06's at r²SCAN's lattice, with the valence edge raised as spin–orbit coupling raises r²SCAN's. The code is our DFT code, but for the channel's lattice and spin–orbit shift and the glass's ε∞, which are VASP's.", "check_against_measurements": {"summary": "This method failed its check, against internal photoemission from one group on 12 channels and photoemission from seven groups on silicon. Between channels, a change in the insulator's conduction edge over the channel's valence edge was 0.68 eV off (root mean square), where 0.5 was allowed and predicting no change gives 0.70. A change of insulator was 0.69 eV off for electrons, against 0.64, and 0.87 for holes, against 0.92. Without silica, both were about twice as far off as predicting no change. Against internal photoemission, the conduction edges of insulators other than silica lay 0.5 eV too low on silicon, on average, and 0.5 eV too high on germanium. Barriers for holes were 0.7 eV too high on average, and Al₂O₃'s and HfO₂'s on silicon 0.9 to 2.3 eV too high. Nine of the alloy channels weren't compared, SiGe among them. The channel's gap, which the barrier for electrons subtracts, is unchecked, as are the density, the permittivity and the bonds.", "properties": {}}, "caveats": ["The potential feels no long-range field, and it sets where the ions near the interface end up, and so the interface's dipole. Melting eight pairs again in r²SCAN moved their mean barriers by up to 0.7 eV, and the standard errors leave that out.", "A stack has a gap if r²SCAN gives it over 0.3 eV at its one k-point. The others are averaged in, and the mean is unsound if they are the majority.", "By our own rule, a cell is partly crystallised if its cations' strongest Bragg peak is over half a perfect crystal's. Glassy ones have 0.15 to 0.4 of it, and some lie between.", "The hybrid's gaps of these glasses can miss those of real films by about 2 eV either way. Silica's is 9.9 eV against a measured 8.9 (Afanas'ev and Stesmans, 2000)."], "this_stack": {"electron_barrier_ev": 2.21, "hole_barrier_ev": 2.875, "r2scan_gap_at_one_k_point_ev": 2.252}, "mean_of_all_stacks": {"electron_barrier_ev": 2.254, "hole_barrier_ev": 2.831, "percent_with_a_gap": 100.0}, "partly_crystallised": false, "strongest_bragg_peak_of_the_cations": 0.218, "mean_atom_of_the_channel_faces": {"bonds_to_insulator_anions": 2.0, "bonds_to_insulator_cations": 0.0, "bonds_along_the_face": 0.0, "share_with_under_four_bonds": 0.0}, "largest_force_left_ev_angstrom": 0.133, "quench_ps": 13.8, "structure_from_learned_potential": {"lattice_angstrom": [[10.9, 0.0, 0.0], [0.0, 10.9, 0.0], [0.0, 0.0, 32.378]], "sites_fractional": [["Ga", 0.0193, 0.0194, 0.4218], ["Ga", 0.2363, 0.2348, 0.4235], ["Ga", 0.9682, 0.4649, 0.421], ["Ga", 0.2779, 0.7677, 0.425], ["Ga", 0.4987, 0.9888, 0.426], ["Ga", 0.7404, 0.2411, 0.4065], ["Ga", 0.5457, 0.5441, 0.4323], ["Ga", 0.7651, 0.7343, 0.4095], ["P", 0.1276, 0.3743, 0.3817], ["P", 0.3761, 0.1202, 0.3824], ["P", 0.1306, 0.8732, 0.3825], ["P", 0.3914, 0.6296, 0.3839], ["P", 0.6121, 0.3871, 0.3802], ["P", 0.8821, 0.1169, 0.3746], ["P", 0.6293, 0.8748, 0.38], ["P", 0.886, 0.6072, 0.3721], ["Ga", 0.0041, 0.2531, 0.3364], ["Ga", 0.2505, 0.9993, 0.3383], ["Ga", 0.0072, 0.7518, 0.3371], ["Ga", 0.2555, 0.5044, 0.3403], ["Ga", 0.4943, 0.2501, 0.3387], ["Ga", 0.7502, 0.9977, 0.3355], ["Ga", 0.5019, 0.7509, 0.3372], ["Ga", 0.7442, 0.4946, 0.3349], ["P", 0.125, 0.125, 0.2946], ["P", 0.375, 0.375, 0.2946], ["P", 0.125, 0.625, 0.2946], ["P", 0.375, 0.875, 0.2946], ["P", 0.625, 0.125, 0.2946], ["P", 0.875, 0.375, 0.2946], ["P", 0.625, 0.625, 0.2946], ["P", 0.875, 0.875, 0.2946], ["Ga", 0.0, 0.0, 0.2525], ["Ga", 0.25, 0.25, 0.2525], ["Ga", 0.0, 0.5, 0.2525], ["Ga", 0.25, 0.75, 0.2525], ["Ga", 0.5, 0.0, 0.2525], ["Ga", 0.75, 0.25, 0.2525], ["Ga", 0.5, 0.5, 0.2525], ["Ga", 0.75, 0.75, 0.2525], ["P", 0.125, 0.375, 0.2104], ["P", 0.375, 0.125, 0.2104], ["P", 0.125, 0.875, 0.2104], ["P", 0.375, 0.625, 0.2104], ["P", 0.625, 0.375, 0.2104], ["P", 0.875, 0.125, 0.2104], ["P", 0.625, 0.875, 0.2104], ["P", 0.875, 0.625, 0.2104], ["Ga", 0.0, 0.25, 0.1683], ["Ga", 0.25, 0.0, 0.1683], ["Ga", 0.0, 0.75, 0.1683], ["Ga", 0.25, 0.5, 0.1683], ["Ga", 0.5, 0.25, 0.1683], ["Ga", 0.75, 0.0, 0.1683], ["Ga", 0.5, 0.75, 0.1683], ["Ga", 0.75, 0.5, 0.1683], ["P", 0.125, 0.125, 0.1262], ["P", 0.375, 0.375, 0.1262], ["P", 0.125, 0.625, 0.1262], ["P", 0.375, 0.875, 0.1262], ["P", 0.625, 0.125, 0.1262], ["P", 0.875, 0.375, 0.1262], ["P", 0.625, 0.625, 0.1262], ["P", 0.875, 0.875, 0.1262], ["Ga", 0.0049, 0.993, 0.084], ["Ga", 0.2489, 0.2529, 0.0853], ["Ga", 0.0017, 0.4959, 0.0831], ["Ga", 0.2472, 0.7482, 0.0842], ["Ga", 0.5056, 0.9976, 0.0872], ["Ga", 0.7564, 0.247, 0.0817], ["Ga", 0.5045, 0.4974, 0.0836], ["Ga", 0.7546, 0.7448, 0.0857], ["P", 0.1264, 0.3733, 0.0412], ["P", 0.3831, 0.126, 0.0485], ["P", 0.1259, 0.8653, 0.0378], ["P", 0.3747, 0.6243, 0.0441], ["P", 0.6296, 0.3758, 0.0358], ["P", 0.8855, 0.1163, 0.042], ["P", 0.632, 0.8744, 0.0483], ["P", 0.8796, 0.6259, 0.0398], ["Ga", 0.0397, 0.2077, 0.0017], ["Ga", 0.2672, 0.9981, 0.0068], ["Ga", 0.9717, 0.7678, 0.9933], ["Ga", 0.2661, 0.4897, 0.0014], ["Ga", 0.4778, 0.2608, 0.0019], ["Ga", 0.7664, 0.9794, 0.0034], ["Ga", 0.4903, 0.7705, 0.0093], ["Ga", 0.7295, 0.5367, 0.9988], ["O", 0.6279, 0.8816, 0.7958], ["B", 0.6821, 0.0948, 0.4718], ["Hf", 0.2611, 0.2639, 0.612], ["Hf", 0.6827, 0.8799, 0.5338], ["O", 0.444, 0.8014, 0.7594], ["O", 0.2732, 0.2828, 0.4755], ["O", 0.5815, 0.7061, 0.9105], ["B", 0.2607, 0.4751, 0.5541], ["B", 0.4335, 0.1455, 0.5426], ["O", 0.9024, 0.9187, 0.6614], ["O", 0.9568, 0.1315, 0.6498], ["O", 0.026, 0.2044, 0.7356], ["O", 0.65, 0.9765, 0.4826], ["O", 0.8581, 0.332, 0.4348], ["B", 0.2726, 0.1772, 0.7974], ["Hf", 0.8993, 0.7518, 0.6881], ["B", 0.6226, 0.0941, 0.5898], ["O", 0.1785, 0.1231, 0.9789], ["O", 0.6486, 0.0319, 0.9691], ["B", 0.5675, 0.4868, 0.7748], ["O", 0.2494, 0.6368, 0.7344], ["O", 0.5273, 0.5491, 0.7416], ["Hf", 0.7711, 0.9644, 0.7679], ["O", 0.5049, 0.6764, 0.6041], ["O", 0.4454, 0.358, 0.6183], ["O", 0.351, 0.3255, 0.8839], ["O", 0.6248, 0.1305, 0.4353], ["O", 0.9776, 0.33, 0.7931], ["Hf", 0.7875, 0.4598, 0.5968], ["Hf", 0.5763, 0.2757, 0.6584], ["O", 0.9406, 0.2741, 0.9627], ["Hf", 0.378, 0.6362, 0.7745], ["O", 0.9237, 0.358, 0.6257], ["B", 0.1818, 0.6964, 0.7042], ["O", 0.393, 0.2108, 0.7974], ["Hf", 0.7405, 0.4766, 0.7122], ["B", 0.705, 0.1781, 0.7358], ["O", 0.4775, 0.4794, 0.806], ["O", 0.6846, 0.4408, 0.7769], ["O", 0.1996, 0.672, 0.4642], ["O", 0.4059, 0.9013, 0.9814], ["O", 0.1701, 0.3074, 0.6627], ["O", 0.6864, 0.4317, 0.6526], ["O", 0.3547, 0.1145, 0.6369], ["B", 0.908, 0.0825, 0.8364], ["O", 0.1215, 0.3128, 0.9244], ["O", 0.2446, 0.58, 0.9546], ["Hf", 0.7823, 0.3123, 0.821], ["O", 0.4844, 0.5536, 0.4834], ["O", 0.1237, 0.125, 0.4483], ["O", 0.4108, 0.0613, 0.5125], ["Hf", 0.9512, 0.2028, 0.5846], ["Hf", 0.8247, 0.6213, 0.4983], ["B", 0.2442, 0.6311, 0.5005], ["B", 0.2391, 0.9612, 0.8983], ["O", 0.1842, 0.2572, 0.784], ["O", 0.1394, 0.9758, 0.8729], ["Hf", 0.6391, 0.8034, 0.861], ["O", 0.5969, 0.6524, 0.9816], ["O", 0.3469, 0.3548, 0.9799], ["B", 0.1365, 0.0452, 0.8375], ["O", 0.3175, 0.0269, 0.7004], ["Hf", 0.0797, 0.928, 0.574], ["O", 0.0125, 0.2543, 0.5231], ["B", 0.1485, 0.5912, 0.8311], ["O", 0.0299, 0.0887, 0.8229], ["O", 0.879, 0.6437, 0.6281], ["O", 0.3222, 0.705, 0.5238], ["O", 0.2402, 0.7704, 0.6766], ["O", 0.9554, 0.5019, 0.4762], ["O", 0.9327, 0.9703, 0.4668], ["Hf", 0.5071, 0.633, 0.5366], ["O", 0.7574, 0.1706, 0.4919], ["O", 0.3148, 0.0557, 0.91], ["O", 0.0094, 0.6971, 0.9397], ["O", 0.2583, 0.8472, 0.9146], ["O", 0.7408, 0.4654, 0.5092], ["O", 0.7984, 0.7215, 0.8665], ["B", 0.9351, 0.6677, 0.591], ["O", 0.5057, 0.8296, 0.5356], ["O", 0.3899, 0.4906, 0.5615], ["O", 0.5947, 0.4726, 0.5768], ["O", 0.4657, 0.1834, 0.951], ["B", 0.5256, 0.8092, 0.7898], ["O", 0.7588, 0.6493, 0.7043], ["O", 0.8087, 0.3063, 0.5625], ["O", 0.6907, 0.6303, 0.4467], ["Hf", 0.0015, 0.2932, 0.6808], ["O", 0.9076, 0.4247, 0.7106], ["O", 0.5416, 0.1533, 0.5638], ["O", 0.4697, 0.8677, 0.6451], ["B", 0.3721, 0.1208, 0.6807], ["O", 0.1003, 0.9696, 0.6373], ["B", 0.9925, 0.4415, 0.8127], ["Hf", 0.5032, 0.0075, 0.938], ["B", 0.8984, 0.8576, 0.4765], ["B", 0.6398, 0.6503, 0.9409], ["O", 0.8687, 0.8461, 0.7413], ["B", 0.982, 0.0056, 0.6511], ["Hf", 0.3359, 0.8954, 0.5214], ["O", 0.6799, 0.2796, 0.7123], ["O", 0.8615, 0.1845, 0.8543], ["Hf", 0.2854, 0.9232, 0.6496], ["O", 0.135, 0.1594, 0.5819], ["O", 0.5744, 0.9523, 0.886], ["O", 0.2098, 0.5238, 0.5193], ["O", 0.245, 0.071, 0.8185], ["O", 0.2729, 0.9001, 0.584], ["O", 0.5111, 0.7258, 0.8225], ["O", 0.7509, 0.1864, 0.7759], ["B", 0.0649, 0.2552, 0.7705], ["O", 0.8931, 0.4745, 0.8366], ["O", 0.3786, 0.8849, 0.4543], ["Hf", 0.4606, 0.3229, 0.8381], ["O", 0.4446, 0.212, 0.6951], ["O", 0.3378, 0.2208, 0.552], ["O", 0.8404, 0.9845, 0.8249], ["O", 0.1976, 0.4129, 0.5819], ["O", 0.0794, 0.6266, 0.8662], ["O", 0.8968, 0.583, 0.5604], ["O", 0.6315, 0.3084, 0.8531], ["O", 0.7482, 0.5799, 0.9396], ["Hf", 0.8536, 0.3293, 0.4983], ["Hf", 0.1783, 0.1744, 0.5115], ["O", 0.8902, 0.7592, 0.4496], ["O", 0.9462, 0.4379, 0.9161], ["Hf", 0.9003, 0.5964, 0.8935], ["O", 0.8599, 0.824, 0.5156], ["O", 0.262, 0.6344, 0.8263], ["O", 0.9286, 0.0285, 0.5724], ["O", 0.6695, 0.9815, 0.5826], ["O", 0.1629, 0.9793, 0.5188], ["Hf", 0.1765, 0.6885, 0.9158], ["B", 0.4806, 0.435, 0.5869], ["Hf", 0.2836, 0.2385, 0.9322], ["O", 0.6572, 0.1558, 0.6248], ["B", 0.4908, 0.7722, 0.6245], ["O", 0.8591, 0.8716, 0.9754], ["O", 0.6836, 0.6915, 0.5362], ["O", 0.6949, 0.0622, 0.7218], ["B", 0.0012, 0.3393, 0.9334], ["O", 0.0156, 0.7599, 0.5825], ["O", 0.0971, 0.505, 0.806], ["O", 0.0579, 0.684, 0.7033]]}, "structure_after_r2scan": {"lattice_angstrom": [[10.9, 0.0, 0.0], [0.0, 10.9, 0.0], [0.0, 0.0, 32.378]], "sites_fractional": [["Ga", 0.0122, 0.0183, 0.4218], ["Ga", 0.2274, 0.2419, 0.4215], ["Ga", 0.9757, 0.4893, 0.4216], ["Ga", 0.2651, 0.7658, 0.4221], ["Ga", 0.4666, 0.987, 0.4218], ["Ga", 0.7545, 0.2514, 0.4103], ["Ga", 0.5377, 0.5421, 0.4318], ["Ga", 0.7519, 0.7344, 0.4105], ["P", 0.1242, 0.3841, 0.3807], ["P", 0.362, 0.1249, 0.379], ["P", 0.1231, 0.8748, 0.381], ["P", 0.388, 0.6299, 0.3832], ["P", 0.6116, 0.3818, 0.3823], ["P", 0.8776, 0.1174, 0.375], ["P", 0.6191, 0.8764, 0.381], ["P", 0.8802, 0.6162, 0.3724], ["Ga", 0.0026, 0.2543, 0.3369], ["Ga", 0.2449, 0.9979, 0.3366], ["Ga", 0.0041, 0.7521, 0.336], ["Ga", 0.2561, 0.5044, 0.3392], ["Ga", 0.4945, 0.2487, 0.3385], ["Ga", 0.7463, 0.9957, 0.3362], ["Ga", 0.5009, 0.75, 0.3368], ["Ga", 0.743, 0.4928, 0.3359], ["P", 0.125, 0.125, 0.2946], ["P", 0.375, 0.375, 0.2946], ["P", 0.125, 0.625, 0.2946], ["P", 0.375, 0.875, 0.2946], ["P", 0.625, 0.125, 0.2946], ["P", 0.875, 0.375, 0.2946], ["P", 0.625, 0.625, 0.2946], ["P", 0.875, 0.875, 0.2946], ["Ga", 0.0, 0.0, 0.2525], ["Ga", 0.25, 0.25, 0.2525], ["Ga", 0.0, 0.5, 0.2525], ["Ga", 0.25, 0.75, 0.2525], ["Ga", 0.5, 0.0, 0.2525], ["Ga", 0.75, 0.25, 0.2525], ["Ga", 0.5, 0.5, 0.2525], ["Ga", 0.75, 0.75, 0.2525], ["P", 0.125, 0.375, 0.2104], ["P", 0.375, 0.125, 0.2104], ["P", 0.125, 0.875, 0.2104], ["P", 0.375, 0.625, 0.2104], ["P", 0.625, 0.375, 0.2104], ["P", 0.875, 0.125, 0.2104], ["P", 0.625, 0.875, 0.2104], ["P", 0.875, 0.625, 0.2104], ["Ga", 0.0, 0.25, 0.1683], ["Ga", 0.25, 0.0, 0.1683], ["Ga", 0.0, 0.75, 0.1683], ["Ga", 0.25, 0.5, 0.1683], ["Ga", 0.5, 0.25, 0.1683], ["Ga", 0.75, 0.0, 0.1683], ["Ga", 0.5, 0.75, 0.1683], ["Ga", 0.75, 0.5, 0.1683], ["P", 0.125, 0.125, 0.1262], ["P", 0.375, 0.375, 0.1262], ["P", 0.125, 0.625, 0.1262], ["P", 0.375, 0.875, 0.1262], ["P", 0.625, 0.125, 0.1262], ["P", 0.875, 0.375, 0.1262], ["P", 0.625, 0.625, 0.1262], ["P", 0.875, 0.875, 0.1262], ["Ga", 0.0026, 0.9948, 0.0836], ["Ga", 0.2475, 0.2542, 0.0849], ["Ga", 0.9992, 0.4974, 0.0826], ["Ga", 0.2456, 0.7497, 0.084], ["Ga", 0.5028, 0.0007, 0.087], ["Ga", 0.7547, 0.2494, 0.081], ["Ga", 0.5029, 0.4993, 0.0832], ["Ga", 0.7516, 0.7477, 0.0849], ["P", 0.1243, 0.3744, 0.0404], ["P", 0.3804, 0.1278, 0.0473], ["P", 0.1232, 0.8672, 0.0372], ["P", 0.3732, 0.6265, 0.0437], ["P", 0.6263, 0.3793, 0.0341], ["P", 0.8819, 0.1174, 0.0412], ["P", 0.6286, 0.8792, 0.0473], ["P", 0.8747, 0.6269, 0.0386], ["Ga", 0.0348, 0.211, 0.0005], ["Ga", 0.2642, 0.0001, 0.0051], ["Ga", 0.9668, 0.7715, 0.9932], ["Ga", 0.2642, 0.4917, 0.0006], ["Ga", 0.4752, 0.2612, 0.0], ["Ga", 0.7609, 0.9838, 0.0011], ["Ga", 0.4834, 0.7771, 0.0086], ["Ga", 0.7197, 0.5453, 0.9965], ["O", 0.6076, 0.882, 0.7914], ["B", 0.6559, 0.108, 0.4716], ["Hf", 0.233, 0.2732, 0.609], ["Hf", 0.6702, 0.8922, 0.5404], ["O", 0.4313, 0.7695, 0.7694], ["O", 0.2518, 0.2977, 0.4737], ["O", 0.616, 0.7889, 0.9194], ["B", 0.2272, 0.4911, 0.5532], ["B", 0.4048, 0.1539, 0.5412], ["O", 0.881, 0.9334, 0.6635], ["O", 0.933, 0.1388, 0.6436], ["O", 0.9899, 0.2156, 0.7288], ["O", 0.6773, 0.0163, 0.4986], ["O", 0.8786, 0.3495, 0.4309], ["B", 0.2347, 0.1738, 0.7944], ["Hf", 0.8842, 0.7675, 0.6912], ["B", 0.5896, 0.0931, 0.5916], ["O", 0.173, 0.1251, 0.9775], ["O", 0.6473, 0.039, 0.9658], ["B", 0.5558, 0.4767, 0.7695], ["O", 0.2402, 0.6223, 0.7225], ["O", 0.5154, 0.5274, 0.7334], ["Hf", 0.7386, 0.9808, 0.7662], ["O", 0.4943, 0.6944, 0.6014], ["O", 0.4102, 0.3767, 0.6178], ["O", 0.3343, 0.328, 0.882], ["O", 0.5636, 0.1069, 0.4441], ["O", 0.9476, 0.3379, 0.7879], ["Hf", 0.7496, 0.4432, 0.5843], ["Hf", 0.5404, 0.2939, 0.6581], ["O", 0.9323, 0.2794, 0.9628], ["Hf", 0.3564, 0.6108, 0.7659], ["O", 0.8893, 0.3565, 0.6166], ["B", 0.1619, 0.7007, 0.7012], ["O", 0.3539, 0.2112, 0.795], ["Hf", 0.7142, 0.4923, 0.7059], ["B", 0.6795, 0.1877, 0.7326], ["O", 0.4615, 0.4696, 0.7992], ["O", 0.6754, 0.4452, 0.7741], ["O", 0.1784, 0.6668, 0.4584], ["O", 0.3989, 0.9033, 0.9793], ["O", 0.1373, 0.3184, 0.6582], ["O", 0.6579, 0.4414, 0.647], ["O", 0.3265, 0.1257, 0.6351], ["B", 0.8736, 0.0765, 0.8379], ["O", 0.116, 0.3258, 0.9272], ["O", 0.2448, 0.5884, 0.955], ["Hf", 0.7616, 0.3166, 0.8189], ["O", 0.4729, 0.5578, 0.4828], ["O", 0.1209, 0.1245, 0.4461], ["O", 0.3587, 0.0821, 0.5094], ["Hf", 0.9296, 0.2, 0.5787], ["Hf", 0.8106, 0.637, 0.5012], ["B", 0.2191, 0.6379, 0.4964], ["B", 0.2266, 0.969, 0.8968], ["O", 0.1458, 0.2509, 0.7797], ["O", 0.1186, 0.9886, 0.8752], ["Hf", 0.662, 0.8509, 0.8593], ["O", 0.5929, 0.6659, 0.9799], ["O", 0.345, 0.3577, 0.9785], ["B", 0.1044, 0.0392, 0.8369], ["O", 0.2858, 0.0361, 0.698], ["Hf", 0.0592, 0.9276, 0.5697], ["O", 0.9953, 0.2552, 0.518], ["B", 0.1375, 0.5843, 0.8283], ["O", 0.9904, 0.0596, 0.8222], ["O", 0.8948, 0.6845, 0.6341], ["O", 0.3016, 0.7147, 0.517], ["O", 0.2106, 0.7763, 0.6719], ["O", 0.9391, 0.5168, 0.4778], ["O", 0.9198, 0.9775, 0.4666], ["Hf", 0.4828, 0.646, 0.5341], ["O", 0.7349, 0.2088, 0.468], ["O", 0.3045, 0.0607, 0.9077], ["O", 0.0068, 0.7035, 0.9384], ["O", 0.2499, 0.8512, 0.9094], ["O", 0.7406, 0.4722, 0.5182], ["O", 0.8039, 0.7339, 0.8647], ["B", 0.9259, 0.6785, 0.5942], ["O", 0.4896, 0.8485, 0.5326], ["O", 0.3537, 0.5155, 0.5622], ["O", 0.5567, 0.4768, 0.5716], ["O", 0.4562, 0.1807, 0.9501], ["B", 0.5179, 0.7938, 0.7983], ["O", 0.7391, 0.6654, 0.7048], ["O", 0.7795, 0.2809, 0.5531], ["O", 0.6854, 0.6218, 0.4473], ["Hf", 0.9678, 0.3042, 0.6739], ["O", 0.8815, 0.4395, 0.7024], ["O", 0.5116, 0.1202, 0.5593], ["O", 0.4422, 0.8771, 0.645], ["B", 0.3399, 0.1322, 0.6791], ["O", 0.0748, 0.9756, 0.6331], ["B", 0.9682, 0.4447, 0.8104], ["Hf", 0.5027, 0.0073, 0.9347], ["B", 0.8815, 0.8677, 0.4779], ["B", 0.6529, 0.696, 0.943], ["O", 0.8498, 0.8717, 0.7431], ["B", 0.9586, 0.0139, 0.6482], ["Hf", 0.316, 0.9029, 0.5194], ["O", 0.6537, 0.2907, 0.71], ["O", 0.8411, 0.1878, 0.8522], ["Hf", 0.2574, 0.9314, 0.647], ["O", 0.1177, 0.1618, 0.576], ["O", 0.5629, 0.9919, 0.8786], ["O", 0.178, 0.5391, 0.5182], ["O", 0.2067, 0.066, 0.8142], ["O", 0.2536, 0.9075, 0.5816], ["O", 0.5294, 0.7388, 0.8356], ["O", 0.7335, 0.1908, 0.7723], ["B", 0.0302, 0.2621, 0.7642], ["O", 0.8742, 0.4752, 0.8365], ["O", 0.3574, 0.8853, 0.4522], ["Hf", 0.4347, 0.3175, 0.8347], ["O", 0.4077, 0.2269, 0.6939], ["O", 0.3283, 0.2456, 0.5518], ["O", 0.7892, 0.985, 0.8299], ["O", 0.1653, 0.4202, 0.5788], ["O", 0.0825, 0.6231, 0.8651], ["O", 0.8634, 0.594, 0.5682], ["O", 0.6065, 0.3032, 0.8473], ["O", 0.7487, 0.6093, 0.9383], ["Hf", 0.8516, 0.3431, 0.4938], ["Hf", 0.1695, 0.1761, 0.508], ["O", 0.8703, 0.7675, 0.4517], ["O", 0.9368, 0.4457, 0.9165], ["Hf", 0.8946, 0.6067, 0.8933], ["O", 0.8462, 0.8323, 0.5176], ["O", 0.2517, 0.6176, 0.8179], ["O", 0.9051, 0.0247, 0.5692], ["O", 0.6466, 0.9828, 0.5922], ["O", 0.1394, 0.9746, 0.5149], ["Hf", 0.1727, 0.6913, 0.9155], ["B", 0.4424, 0.4503, 0.5854], ["Hf", 0.2748, 0.2409, 0.9326], ["O", 0.6127, 0.1799, 0.621], ["B", 0.4708, 0.7855, 0.6233], ["O", 0.8545, 0.8739, 0.9743], ["O", 0.6604, 0.7017, 0.5333], ["O", 0.66, 0.0726, 0.7189], ["B", 0.9935, 0.3492, 0.9348], ["O", 0.0114, 0.7548, 0.576], ["O", 0.074, 0.5054, 0.8034], ["O", 0.0417, 0.7027, 0.711]]}, "definitions": "The barrier for holes is the channel's valence edge less the insulator's, and that for electrons is the insulator's conduction edge less the channel's. By our own rule, the glass's valence edge passes over one filled level for every 20 anions, which in oxides usually puts it 0.2 to 0.7 eV under the highest, and with nitrogen can put it further. Its conduction edge passes over up to as many empty levels that are spread over fewer than ten atoms.", "run_times": ["r²SCAN and HSE06 on the channel's crystal in our DFT code (8 atoms): 15 s on 16 vCPUs (AMD EPYC).", "melt, quench and vibrations of the glass with PET-MAD, 6 runs (110 atoms): 899 to 1,088 s each on 4 vCPUs (Intel Xeon).", "r²SCAN relaxation of the glass in our DFT code, 6 runs (110 atoms): 247 to 1,365 s each on 16 vCPUs (AMD EPYC, Intel Xeon).", "levels of the glass in our DFT code, once with HSE06 and twice with dielectric-dependent PBE0, 6 runs (110 atoms): 320 to 625 s each on 16 vCPUs (AMD EPYC, Intel Xeon).", "melt and quench of the insulator on the channel with PET-MAD, 10 runs (232 atoms): 1,276 to 3,307 s each on 16 vCPUs (AMD EPYC).", "r²SCAN relaxation of the stack in our DFT code, 10 runs (232 atoms): 201 to 681 s each on 16 vCPUs (AMD EPYC, Intel Xeon)."]}